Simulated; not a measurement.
{"material": "amorphous Si₃₀Te₇₀ oxide", "nominal_atomic_percent": {"O": 66.67, "Si": 10.0, "Te": 23.33}, "how_its_cells_were_made": "The learned potential PET-MAD-S 1.6 cooled 6 melts of about 100 atoms (starting temperature 3200 to 3800 K) at 70 to 84 K/ps, with its pressure corrected to DFT's, to 45% of their starting temperature, and then to 300 K in a few ps. VASP, in r²SCAN+rVV10 without spin, then relaxed each glass's atoms and volume at 0 K. Springs kept the hot anions from pairing. So fast a quench leaves more disorder than a real glass has, and the composition may really crystallise or unmix.", "cell": "Number 6 of 6. One cell's values scatter about the glass's.", "atoms_in_the_cell": {"O": 68, "Si": 10, "Te": 24}, "structure": {"method": "A learned potential's quench, last relaxed in r²SCAN+rVV10 by our DFT code.", "cubic_cell_side_angstrom": 11.538, "positions_angstrom": {"O": [[1.73, 1.93, 8.46], [6.59, 10.64, 10.53], [9.69, 8.34, 4.39], [3.98, 7.92, 6.01], [0.34, 4.44, 5.76], [6.65, 10.93, 7.75], [0.41, 10.29, 1.0], [10.32, 10.37, 10.45], [7.23, 11.48, 5.19], [10.15, 11.42, 5.03], [1.07, 7.09, 4.96], [4.98, 10.33, 5.84], [10.83, 2.72, 7.97], [5.11, 6.44, 7.74], [9.04, 3.85, 2.8], [5.56, 4.2, 6.4], [10.38, 6.09, 0.65], [5.76, 4.91, 3.32], [4.34, 7.52, 10.22], [9.81, 8.71, 0.97], [4.03, 10.71, 10.54], [1.16, 1.28, 0.58], [2.17, 7.97, 9.0], [7.14, 1.67, 11.11], [6.75, 8.19, 9.1], [9.35, 5.41, 4.88], [2.98, 5.23, 6.35], [11.09, 9.07, 6.27], [9.48, 1.16, 1.76], [9.24, 4.96, 10.09], [10.96, 11.5, 8.12], [8.21, 4.89, 7.19], [4.67, 5.17, 0.48], [7.28, 6.78, 11.39], [2.11, 11.06, 2.8], [9.26, 9.58, 8.17], [5.38, 0.46, 0.96], [0.32, 3.1, 10.39], [7.63, 3.0, 5.28], [5.21, 9.39, 0.93], [10.42, 2.58, 4.73], [1.63, 10.66, 9.57], [6.42, 4.49, 9.8], [1.6, 2.0, 3.16], [2.12, 6.25, 11.32], [4.79, 2.55, 10.98], [3.91, 2.97, 4.34], [4.65, 2.82, 8.48], [2.81, 0.69, 5.45], [2.24, 3.75, 0.48], [7.03, 2.79, 1.62], [8.7, 0.5, 9.32], [3.49, 7.51, 1.55], [0.3, 8.22, 10.92], [9.11, 7.25, 6.82], [3.7, 0.4, 8.1], [5.42, 1.39, 6.37], [2.16, 9.79, 6.9], [6.91, 6.56, 5.55], [1.22, 4.56, 8.38], [9.44, 7.47, 9.86], [11.22, 3.33, 1.39], [4.59, 9.01, 3.5], [9.07, 1.42, 6.6], [4.71, 2.65, 1.88], [11.25, 7.26, 2.69], [6.05, 7.3, 2.26], [8.55, 6.78, 2.35]], "Si": [[0.64, 3.11, 8.8], [8.37, 6.04, 6.01], [6.09, 11.4, 6.33], [10.96, 9.44, 0.06], [9.74, 10.84, 9.02], [9.96, 7.28, 1.71], [0.85, 2.91, 0.39], [5.31, 10.69, 0.03], [5.85, 2.03, 0.66], [4.8, 8.31, 2.06]], "Te": [[10.99, 1.28, 6.64], [0.97, 9.37, 8.2], [7.14, 3.31, 7.03], [8.71, 1.14, 4.63], [3.22, 1.18, 3.62], [7.03, 5.87, 1.59], [9.13, 2.83, 1.13], [3.63, 2.01, 6.93], [4.6, 4.12, 9.93], [2.82, 0.57, 9.8], [1.23, 5.76, 6.73], [0.04, 8.47, 4.23], [5.0, 8.23, 8.55], [4.93, 6.0, 5.82], [7.76, 6.32, 9.59], [6.84, 0.68, 9.46], [3.5, 9.45, 5.07], [5.72, 3.05, 3.46], [9.17, 9.1, 6.24], [10.62, 4.3, 3.98], [2.54, 8.09, 10.94], [0.52, 0.35, 2.18], [10.72, 6.16, 10.33], [3.02, 5.37, 1.31]]}}, "density": {"method": "The volume that VASP's r²SCAN+rVV10 gave after the learned potential's quench.", "known_error": "It was 4% from the measured density (root mean square) in 45 oxide glasses and dense films.", "g_per_cm3": 4.79}, "thermal_conductivity": {"method": "Calculated by the harmonic theory of Allen and Feldman, in r²SCAN+rVV10 without spin, by our plane-wave PAW DFT code. That relaxed the cell's atoms again at its volume, to 0.003 eV/Å, and found its force constants by perturbation theory, at 500 eV and Γ. They were interpolated to 4×4×4 wavevectors, with the long-ranged forces of the Born charges. A mode's diffusivity sums its couplings to the others by the heat flux, and we gave that sum's delta function a Gaussian's standard deviation of 1 meV, which is four spacings of the lower half of the modes. The modes have Bose–Einstein statistics, and the structure is frozen at every temperature. Anharmonicity, the long free paths of sound waves, any electrons' heat and a film's interfaces are left out.", "known_error": "It usually reads low, and it failed its check on films. For about 55 bulk oxide glasses at room temperature, it gave a median 0.8 of the measured value, and 0.65 to 1.1 for eight in ten. About a quarter of those were measured as diffusivities, which we multiplied by our own heat capacities. For 19 oxide and nitride films the median was 0.8 too, but that range was 0.5 to 1.6, and it predicted the changes between one laboratory's films no better than assuming none. In–Zn and In–Ga–Zn oxides read 0.45 to 0.75, and no oxide of Hf or Zr could be checked. Other temperatures are nearly unchecked, and the cold values can be much lower still, as Si₃N₄'s was at 100 K.", "at_300_k_w_per_m_k": 0.56, "along_x_y_and_z_at_300_k_w_per_m_k": [0.562, 0.519, 0.599], "by_temperature_w_per_m_k": {"100 K": 0.331, "150 K": 0.423, "200 K": 0.485, "250 K": 0.528, "300 K": 0.56, "400 K": 0.601, "500 K": 0.626, "600 K": 0.641}}, "dielectric_response": {"method": "Perturbation theory in r²SCAN+rVV10 by our DFT code, on a shifted 2×2×2 mesh, with the ions' part from the harmonic modes at Γ. One soft mode can dominate that part in a cell.", "known_error": "These weren't themselves checked against measurements. In 356 oxide cells both constants were a median 2% above those of a method in VASP, whose static constant erred by about 25% against measured oxides. That one was 1.6 to 1.8 times too high for five of nine films with much La or Zr, and only 0.4 to 0.6 of the four highest measured constants, those of Nb₂O₅, SrTa₂O₆, LaLuO₃ and a bismuth borate.", "electronic_dielectric_constant": 3.87, "static_dielectric_constant": 20.0, "mean_born_charges_e": {"O": -2.07, "Si": 3.83, "Te": 4.27}}, "run_times": ["r²SCAN+rVV10 relaxation, perturbation theory with a field and Allen–Feldman sums in our DFT code (102 atoms): 639 s on 16 vCPUs (AMD EPYC)."]}